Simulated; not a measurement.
{"formula": "HfS2", "space_group": "Fd-3m", "property": "self-trapping of a carrier as a small polaron", "of": {"carrier": "electron"}, "method": {"name": "r²SCAN supercell at one k-point, searched from several distortions in PBEsol, with the carrier's self-interaction avoided by taking its energy from an orbital of the distorted, neutral cell and its forces from a run with a twentieth of it", "program": "VASP 6.6.1, with our DFT code for the permittivities", "known_error": "In 34 cases in oxides and halides, of which only three were free holes, it agreed with measurement on whether a carrier traps itself."}, "notes": ["A starting distortion around a single atom was calculated for Hf, and for no other element.", "The values leave out spin–orbit coupling."], "values": {"trapping_energy_eV": 0.0}, "structure": {"origin_choice": 2, "cell": {"a": 10.359}, "sites": [["Hf", "16c", 0, 0, 0], ["S", "32e", 0.246, 0.246, 0.246]], "relaxed_in": "r²SCAN", "starting_structure": "a calculated one from the Alexandria database"}, "ground_state": {"method": "r²SCAN", "program": "our DFT code", "energy_above_hull_meV_per_atom": 9, "magnetic_order": "none"}, "notes_on_the_results": {"notes": ["The supercell has 48 atoms, and its images lie 10.4 Å apart. In that cell, at one mean-value k-point, away from Γ, VASP relaxed two starting distortions with PBEsol, in which none bound the electron, and then the likeliest of them with r²SCAN. In r²SCAN, at that k-point, the undistorted cell's lowest empty orbital is 88% on Hf and 12% on S, counting only what lies within spheres about the atoms, which would miss much of it if it is s-like.", "No self-trapped electron was found. From the likeliest starting structure it spread too far to count as localised in both functionals, even when the forces that it exerts on the atoms were artificially increased. So the trapping energy is given as 0. A large polaron, wider than the cell, isn't ruled out.", "The remaining notes are on the crystal's structure and ground state.", "The crystal lies 9 meV per atom above another structure of this formula, one from the Materials Project in space group P-3m1.", "At its size, the gap in r²SCAN is typically 20 to 40% too narrow, by our tests, and can be under half the real one."]}, "run_times": {"this_property": ["Our DFT code, r²SCAN DFPT Γ-point phonons, permittivity and Born charges with their ground state (12 atoms, 5×5×5 k-mesh, further k-points of its own for the field's response): 56 s on 16 vCPUs (AMD EPYC)."]}}